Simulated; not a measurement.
{"formula": "ZrW2O8", "space_group": "P2_13", "property": "point defect", "of": {"defect": "F on O's site", "site": ["O", "4a", 0.484, 0.484, 0.484]}, "method": {"name": "HSE06 supercell at one k-point, with the atoms held where r²SCAN left them after a search in PBEsol, and corrected for its size", "program": "VASP 6.6.1, with our DFT code for the band gap and the permittivities, and pydefect 0.10.1 for the correction"}, "notes": ["Each charge's spin was chosen at a k-point that splits degenerate levels, and in PBEsol unless another came close there, so a higher one may be the true one. Only the nearest neighbours are listed, so longer bonds may be left out.", "The remaining notes are on the crystal's structure and ground state.", "In a wide-gap oxide of Ti, V, Nb, Ta, Mo or W, the gap in r²SCAN is typically 0 to 15% below the measured edge of absorption, by our tests."], "caution": "Some of these results are doubtful; see the notes after them.", "structure": {"cell": {"a": 9.21}, "sites": [["Zr", "4a", 0.2516, 0.2516, 0.2516], ["W", "4a", 0.5914, 0.5914, 0.5914], ["W", "4a", 0.8497, 0.8497, 0.8497], ["O", "4a", 0.484, 0.484, 0.484], ["O", "4a", 0.7409, 0.7409, 0.7409], ["O", "12b", 0.036, 0.8064, 0.8166], ["O", "12b", 0.0442, 0.3036, 0.188]], "relaxed_in": "r²SCAN", "starting_structure": "a measured one from the Crystallography Open Database"}, "values": {"host_band_gap_eV": 5.18, "stable_charges": [1, 0, -1], "transition_levels": [{"charges": "+1/0", "above_valence_band_eV": 4.01, "below_conduction_band_eV": 1.17}, {"charges": "0/-1", "above_valence_band_eV": 4.69, "below_conduction_band_eV": 0.5}]}, "ground_state": {"method": "r²SCAN", "program": "our DFT code", "energy_above_hull_meV_per_atom": 47, "magnetic_order": "none"}, "notes_on_the_results": {"notes": ["Charges from +1 to −1 were calculated, in a supercell of 88 atoms whose images lie 13.0 Å apart. There, at one mean-value k-point, away from Γ, VASP relaxed twelve defect structures with PBEsol, and then, with r²SCAN, the best at each charge that the defect held. A relaxation stops, often at its first step in the second functional, once it is predicted to gain under 4 meV more in the first or 8 meV in the second, and that gain is counted. One that runs out of steps may have up to 50 meV left. The size correction (after Kumagai and Oba) uses a static permittivity of 11.5. Of three sites it is on the one that is lowest at a charge of +1, by 0.58 and 1.15 eV in PBEsol. Its other charges were started only there, and on another site its levels may differ. Of the four sites that O has, only three were calculated.", "VASP then ran HSE06 on three of the defect's structures and on the perfect cell, with the atoms held. Those are the states that were stable in r²SCAN or might become so, and the hybrid hasn't tested any other charge. The valence-band top is the perfect cell's highest level, moved by r²SCAN's step from its k-point to the true top, and the gap of 5.2 eV is HSE06's by our DFT code. These values leave out spin–orbit coupling, which narrows the ground state's gap by 0.04 eV.", "As the Fermi level rises through the gap, the defect's charge goes from +1 to 0, then −1. (+1/0) lies 4.01 eV above the valence-band top and 1.17 eV below the conduction-band bottom. (0/−1) lies 4.69 eV above the valence-band top and 0.50 eV below the conduction-band bottom.", "Counting from the valence-band top, the study from r²SCAN's energies, in the same gap, has (+1/0) at 4.06 eV.", "At a charge of +1, it has 1 W at 1.88 Å, where O had 1 W at 1.71 Å. At a charge of 0, with one unpaired electron and 69% of the atoms' spin on one W, it has 1 W at 1.92 Å, where O had 1 W at 1.71 Å. At a charge of −1, with two unpaired electrons and 75% of the atoms' spin on two W, it has 1 W at 1.95 Å, where O had 1 W at 1.71 Å.", "At a charge of −1, HSE06 leaves a force of 0.8 eV/Å, net of any in the perfect cell, on an atom, so that state might gain up to some tenths of an eV by relaxing.", "At a charge of −1 the extra electrons spread widely from each of the search's usual starting structures that settled in PBEsol, whose conduction band lies too low. So three distorted starting structures were relaxed again at a k-point where that band lies 0.16 eV higher. None gave a settled structure with those electrons localised in the gap. A DX centre isn't ruled out.", "In the study in r²SCAN, the last electron at a charge of −1 is bound hardly more deeply, if at all, than one that traps itself in the perfect crystal, which gains 0.49 eV with its self-interaction avoided. So it may belong or pass to the host, and that charge may not be stable. In such a compound of W, HSE06's gap may be too wide as well as too narrow, and the levels' depths err with it.", "The remaining notes are on the crystal's structure and ground state.", "Another structure of this formula, one built by analogy with a form of ZrMo₂O₈, in space group C2/m, lies 5 meV per atom below the crystal."], "on_the_method": {"known_error": "Twenty donors' levels were 0.13 eV from measured ones on average, but the eight deeper than 0.1 eV were 0.3 off and the worst 1.2."}}, "run_times": {"this_property": ["Our DFT code, HSE06 single point with band energies (44 atoms, 2×2×2 k-mesh, bands at 1 k-point): 3.4 min on 16 vCPUs (AMD EPYC).", "Our DFT code, r²SCAN single point with band energies (44 atoms, 32 k-points, bands at 4 k-points): 14 s on 16 vCPUs (AMD EPYC).", "Our DFT code, r²SCAN DFPT Γ-point phonons, permittivity and Born charges with their ground state (44 atoms, 3×3×3 k-mesh, further k-points of its own for the field's response): 4.0 min on 16 vCPUs (AMD EPYC).", "pydefect, finite-size charge corrections, 14 runs: 2 to 3 s each on 4 vCPUs, summing to 32 s.", "Its runs, timed or not, include those on the perfect crystal, and the semilocal search for the defect's structures."]}}